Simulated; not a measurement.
{"formula": "Zn3Sb4O6F6", "space_group": "I-43m", "property": "vacancy", "of": {"defect": "O vacancy", "charge": 0}, "method": {"name": "r²SCAN supercell, relaxed in a fixed cell", "program": "dft", "known_error": "In 25 pure metals the vacancy's energy was 0.3 eV from the measured one on average and up to 1.1 eV off, and O's in twelve oxides 0.8 eV and up to 1.9; no alloy or metallic compound was checked, and of magnetic compounds only two oxides, whose O vacancies were 0.3 and 0.9 eV too high."}, "notes": ["It is in a supercell of 76 atoms that repeats every 11.5 Å.", "In the compound the chemical potential of O is at most its element's, and wherever it is lower, the vacancy costs less by as much.", "Only the neutral defect was calculated, though in a crystal with a gap a charged one may cost less.", "The values leave out spin–orbit coupling.", "The remaining notes are on the crystal's structure and ground state.", "The gap in r²SCAN is typically 20 to 30% too narrow, by our tests."], "caution": "Some of these results are doubtful; see the notes after them.", "values": {"formation_energy_with_its_atom_put_in_its_element_eV": 3.56, "the_same_with_no_atom_moved_eV": 4.15, "element_as": "O₂ molecules", "change_of_net_moment_muB": 0.0}, "structure": {"cell": {"a": 8.167}, "sites": [["Zn", "6b", 0, 0.5, 0.5], ["Sb", "8c", 0.1608, 0.1608, 0.1608], ["O", "12e", 0.2498, 0, 0], ["F", "12d", 0.25, 0.5, 0]], "relaxed_in": "r²SCAN", "starting_structure": "a measured one from the Crystallography Open Database"}, "ground_state": {"method": "r²SCAN", "program": "dft", "energy_above_hull_meV_per_atom": 0, "magnetic_order": "none"}, "notes_on_the_results": {"notes": ["Relaxing moves the nearest atoms: 2 Sb by 0.30 Å inwards; 1 Zn by 0.17 Å outwards. The only distance that shortens by 0.4 Å or more, to under 3.6 Å, is Sb–Sb, from 3.71 to 3.07 Å.", "The crystal's gap in r²SCAN is 3.53 eV, and the vacancy leaves 2.0 electrons in it, about 1.1 eV above the valence band.", "A learned potential (PET-OMat) finds the crystal itself ready to distort, which may be its own error, so DFT started from the undistorted crystal. Other minima weren't looked for, and one may be lower."]}, "run_times": {"this_property": ["The learned potential PET-OMat, relaxations of a supercell with a vacancy (75 atoms, 1 defect position): 67 s on 16 vCPUs (Intel Xeon).", "r²SCAN relaxation in a fixed cell, 2 runs (2×2×2 k-mesh): 23 s (76 atoms, 5 steps) and 24 s (75 atoms, 7 steps) on 16 vCPUs (AMD EPYC).", "r²SCAN single point, 4 runs (75 atoms): from 16 s to 23 s (both of those: 2×2×2 k-mesh, spin-polarised) on 16 vCPUs (AMD EPYC), summing to 79 s.", "r²SCAN single point (19 atoms, 4×4×4 k-mesh): 12 s on 4 vCPUs (AMD EPYC).", "r²SCAN single point (19 atoms, 32 k-points): 9 s on 4 vCPUs (AMD EPYC).", "Together these used 53 vCPU-minutes.", "Its runs, timed or not, include those on the perfect crystal, but not any shared ones behind its element's energy."]}}